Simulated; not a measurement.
{"material": "amorphous Ta₅₇Hf₄₃ oxide", "family": "optical oxide films and glasses", "design": {"base": "Hf", "second": "Ta", "second_percent": 57, "third": null, "third_percent": 0, "fourth": null, "fourth_percent": 0}, "nominal_atomic_percent": {"Hf": 13.09, "O": 69.56, "Ta": 17.35}, "method": "One cell of this glass, which learned potentials quenched from the melt and DFT then relaxed. One cell's values scatter about the glass's. Springs kept the hot anions from pairing. So fast a quench leaves more disorder than a real glass has, and the composition may really crystallise or unmix. VASP then calculated the cells in r²SCAN+rVV10 at one k-point, without spin. A cell counts as relaxed if no force is over 0.15 eV/Å. A learned potential proposes how the ions follow a strain or a field, and directions in which it slides are pinned. That can leave one cell's modulus a fifth too high. The moduli are Voigt's averages, an upper bound. Neighbours are counted within 1.32 times the cation's usual distance to its three nearest anions, and their means are over the cations. The mean bond length averages each kind of bond's median. The formation energy is from the elements' crystals and molecules, whose runs had their own cutoff and k-meshes, with no correction. The electrons' responses are plain r²SCAN's. The spectrum is of independent electrons on a finer mesh, with the empty bands raised by HSE06's shift. Tauc's line is fitted where α is 30,000 to 200,000 per cm, and no gap is given where it ends well below the cells' lowest transitions. The index is at 633 nm, from ε∞ in a finite field, with that spectrum's dispersion.", "check_against_measurements": {"summary": "Against measurements on dense films and bulk glasses of oxides and oxynitrides, this method's mean error, and its root-mean-square error in a change, were: density 1% low and 5% (45 cases); Young's modulus 18% low and 21% (29 cases); index 1% high and 3% (34 cases); dielectric constant κ 3% low and 37% (76 cases); Tauc gap 13% low and 23% (31 cases, and 1 with no value). Over amorphous materials of all sorts, they were 1% high and 2% for 50 bond lengths, and 1% high and 13% for 53 coordination numbers. No formation energy or thermal conductivity was compared.", "properties": {"density": {"bar": "met", "least_change_taken_as_resolved": "12%"}, "Young's modulus": {"bar": "missed, with an error in a change of 21% (23% among films), against a bar of 11% and 64% for predicting no change", "least_change_taken_as_resolved": "26%"}, "refractive index": {"bar": "missed, with an error in a change of 4.1% among films, against a bar of 3.5% and 19% for predicting no change", "least_change_taken_as_resolved": "7%"}, "dielectric constant κ": {"bar": "missed, with an error in a change of 37% (45% among films), against a bar of 15% and 90% for predicting no change", "least_change_taken_as_resolved": "57%"}, "Tauc gap": {"bar": "missed, with an error in a change of 23%, against a bar of 9% and 39% for predicting no change", "least_change_taken_as_resolved": "26%"}, "mean bond length": {"bar": "missed, with an error in a change of 2.7% among films, against a bar of 2% and 22% for predicting no change", "least_change_taken_as_resolved": "4%"}, "mean coordination number": {"bar": "missed, with an error in a change of 13% (15% among films), against a bar of 10% and 69% for predicting no change", "least_change_taken_as_resolved": "17%"}}}, "atoms_in_the_cell": {"Hf": 13, "O": 71, "Ta": 18}, "density_g_per_cm3": 8.176, "youngs_modulus_gpa": 116.874, "mean_coordination": 6.0, "mean_bond_length_angstrom": 2.029, "formation_energy_ev_per_atom": -3.296, "static_dielectric_constant": 17.322, "refractive_index": 2.079, "tauc_gap_ev": 4.753, "bulk_modulus_gpa": 95.261, "shear_modulus_gpa": 45.107, "electronic_dielectric_constant": 4.17, "hse06_gap_between_levels_at_gamma_ev": 4.929, "failures": [], "structure_from_the_learned_potential": {"cubic_cell_side_angstrom": 11.114, "positions_angstrom": {"Hf": [[10.848, 6.653, 4.85], [7.265, 9.812, 6.92], [2.714, 7.885, 4.139], [4.773, 5.162, 4.396], [5.27, 4.459, 1.116], [8.051, 8.992, 3.59], [11.108, 9.828, 5.834], [1.186, 1.305, 8.239], [2.474, 2.671, 2.28], [7.547, 8.336, 0.244], [2.016, 5.932, 1.469], [10.299, 9.936, 8.97], [7.996, 5.972, 2.363]], "O": [[0.869, 10.345, 7.643], [4.054, 6.122, 0.71], [5.874, 0.139, 2.538], [3.618, 1.367, 3.374], [6.593, 8.665, 2.15], [5.206, 1.092, 5.74], [8.448, 2.896, 6.629], [0.708, 1.661, 2.118], [8.724, 10.828, 2.991], [0.619, 9.373, 10.369], [2.854, 11.052, 5.914], [10.37, 5.632, 9.099], [6.533, 9.699, 10.438], [4.693, 7.207, 3.535], [4.652, 6.03, 8.439], [7.938, 1.895, 9.123], [5.42, 6.463, 6.07], [6.49, 6.593, 0.915], [0.479, 5.026, 5.833], [1.176, 6.587, 3.437], [0.051, 9.983, 2.006], [3.529, 4.555, 2.758], [6.279, 2.695, 1.565], [5.41, 10.091, 7.64], [6.235, 4.312, 10.477], [3.68, 3.206, 0.656], [9.322, 2.019, 2.266], [1.094, 8.158, 5.488], [3.133, 0.441, 8.639], [3.211, 8.443, 8.326], [2.816, 7.71, 2.033], [9.771, 5.434, 3.503], [9.459, 10.451, 6.777], [9.308, 9.273, 10.782], [2.028, 6.135, 7.816], [0.416, 6.98, 0.776], [7.891, 0.637, 0.582], [3.13, 0.838, 0.966], [4.601, 3.361, 5.214], [10.505, 3.014, 4.331], [0.728, 3.471, 8.105], [1.972, 2.878, 4.367], [3.118, 6.129, 5.347], [3.175, 9.81, 3.428], [2.278, 2.33, 6.697], [8.096, 7.06, 9.921], [0.181, 0.14, 4.473], [7.291, 2.115, 4.081], [5.926, 3.102, 7.54], [7.351, 5.368, 7.912], [7.395, 0.764, 6.613], [6.847, 4.506, 5.281], [5.313, 1.074, 10.181], [10.429, 0.855, 9.013], [7.663, 6.938, 4.189], [1.77, 5.107, 10.642], [10.108, 8.145, 8.081], [0.884, 4.19, 1.974], [3.717, 8.576, 5.949], [9.27, 6.15, 6.33], [8.878, 4.456, 1.441], [9.002, 7.778, 1.767], [7.546, 7.825, 7.218], [8.204, 10.572, 8.739], [9.83, 8.551, 4.649], [4.396, 9.361, 0.981], [6.199, 5.032, 2.846], [10.808, 1.729, 6.686], [6.944, 9.571, 5.023], [4.015, 3.398, 9.181], [1.701, 1.973, 10.052]], "Ta": [[3.49, 1.66, 5.292], [10.826, 8.668, 0.693], [8.957, 6.68, 8.34], [7.334, 6.19, 5.954], [4.067, 10.82, 2.16], [8.972, 1.362, 7.596], [10.554, 0.473, 2.825], [1.037, 5.077, 8.969], [6.634, 2.49, 5.858], [3.563, 1.94, 10.224], [7.062, 0.42, 10.088], [0.653, 3.199, 5.78], [5.724, 4.511, 8.732], [4.82, 7.648, 1.705], [3.585, 10.063, 7.439], [7.294, 1.406, 2.336], [10.251, 3.759, 2.583], [3.637, 6.956, 7.08]]}}, "structure_relaxed_by_dft": {"cubic_cell_side_angstrom": 11.089, "positions_angstrom": {"Hf": [[10.831, 6.636, 4.815], [7.255, 9.784, 6.91], [2.726, 7.874, 4.13], [4.785, 5.147, 4.381], [5.278, 4.456, 1.116], [8.033, 8.946, 3.59], [0.013, 9.807, 5.828], [1.175, 1.301, 8.211], [2.456, 2.701, 2.281], [7.551, 8.3, 0.236], [2.031, 5.941, 1.452], [10.265, 9.906, 8.949], [8.029, 5.922, 2.355]], "O": [[0.864, 10.315, 7.639], [4.063, 6.117, 0.708], [5.819, 0.117, 2.524], [3.587, 1.374, 3.361], [6.581, 8.665, 2.128], [5.152, 1.067, 5.79], [8.426, 2.891, 6.618], [0.58, 1.826, 2.142], [8.697, 10.798, 3.018], [0.64, 9.384, 10.334], [2.79, 11.02, 5.908], [10.378, 5.632, 9.085], [6.508, 9.611, 10.363], [4.7, 7.18, 3.518], [4.664, 6.028, 8.436], [7.874, 1.849, 9.104], [5.422, 6.449, 6.063], [6.494, 6.574, 0.931], [0.497, 5.039, 5.813], [1.194, 6.594, 3.417], [0.099, 10.026, 1.974], [3.545, 4.548, 2.759], [6.278, 2.682, 1.527], [5.425, 10.111, 7.672], [6.262, 4.334, 10.463], [3.684, 3.21, 0.668], [9.237, 1.995, 2.268], [1.108, 8.14, 5.479], [3.122, 0.464, 8.627], [3.23, 8.434, 8.317], [2.826, 7.72, 2.033], [9.781, 5.402, 3.483], [9.434, 10.43, 6.756], [9.305, 9.242, 10.755], [2.042, 6.116, 7.806], [0.432, 6.972, 0.75], [7.853, 0.549, 0.58], [3.022, 0.873, 0.972], [4.596, 3.336, 5.187], [10.429, 3.022, 4.343], [0.686, 3.452, 8.048], [1.947, 2.878, 4.363], [3.129, 6.121, 5.329], [3.141, 9.806, 3.429], [2.269, 2.339, 6.692], [8.084, 7.019, 9.9], [0.175, 0.149, 4.461], [7.202, 2.08, 4.066], [5.897, 3.088, 7.527], [7.356, 5.348, 7.89], [7.382, 0.75, 6.564], [6.832, 4.483, 5.273], [5.254, 1.04, 10.232], [10.392, 0.854, 8.988], [7.664, 6.908, 4.167], [1.787, 5.068, 10.621], [10.098, 8.131, 8.035], [0.934, 4.242, 1.992], [3.743, 8.578, 5.937], [9.269, 6.134, 6.312], [8.914, 4.42, 1.413], [8.999, 7.769, 1.779], [7.543, 7.8, 7.201], [8.19, 10.521, 8.718], [9.819, 8.538, 4.642], [4.365, 9.368, 0.958], [6.224, 4.994, 2.842], [10.777, 1.696, 6.654], [6.915, 9.526, 5.015], [4.011, 3.408, 9.18], [1.661, 2.015, 10.013]], "Ta": [[3.46, 1.657, 5.285], [10.835, 8.67, 0.688], [8.952, 6.651, 8.318], [7.338, 6.166, 5.943], [4.005, 10.816, 2.142], [8.944, 1.345, 7.573], [10.494, 0.476, 2.826], [1.057, 5.038, 8.949], [6.596, 2.47, 5.849], [3.526, 1.939, 10.218], [7.001, 0.372, 10.061], [0.631, 3.204, 5.776], [5.714, 4.493, 8.727], [4.827, 7.655, 1.692], [3.593, 10.054, 7.425], [7.252, 1.376, 2.319], [10.277, 3.689, 2.549], [3.646, 6.945, 7.067]]}}, "run_times": ["melt and quench on the learned potential PET-MAD-S 1.6 (with VASP's single points, to correct its pressure), 3 runs (102 atoms): 6,448 to 11,644 s each on 4 vCPUs (AMD EPYC).", "r²SCAN+rVV10 relaxation in VASP, 6 runs (98 to 102 atoms): 469 to 3,052 s each on 16 vCPUs (AMD EPYC, Intel Xeon).", "r²SCAN response to a field in VASP, 4 runs (98 to 102 atoms): 1,557 to 2,484 s each on 16 vCPUs (AMD EPYC, Intel Xeon).", "r²SCAN response to a field in VASP (again, by damped steps, as the Born charges had missed their sum rule) (102 atoms): 4,339 s on 16 vCPUs (AMD EPYC).", "r²SCAN+rVV10 force constants in VASP, 4 runs (98 to 102 atoms): 598 to 885 s each on 16 vCPUs (AMD EPYC, Intel Xeon).", "r²SCAN+rVV10 elastic constants in VASP, 6 runs (98 to 102 atoms): 880 to 1,564 s each on 16 vCPUs (AMD EPYC).", "HSE06 levels in VASP, 4 runs (98 to 102 atoms): 168 to 384 s each on 16 vCPUs (AMD EPYC, Intel Xeon).", "r²SCAN optical spectrum in VASP, 4 runs (98 to 102 atoms): 570 to 826 s each on 16 vCPUs (AMD EPYC, Intel Xeon).", "melt and quench on the learned potential PET-MAD-S 1.6, 3 runs (98 to 102 atoms): 4,179 to 4,637 s each on 4 vCPUs (Intel Xeon)."]}